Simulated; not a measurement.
{"formula": "Zr8Ta", "space_group": "I4/mmm", "property": "Bader charges", "method": {"name": "r²SCAN, with Bader's analysis of the density", "program": "our DFT code", "known_error": "In our tests on over 100 crystals, our DFT code's and VASP's mean charges of an element differed by 0.01 e in the median, and by about 0.3 e at most, in perchlorates, where our DFT code's match a calculation with all the electrons."}, "notes": ["Sites are numbered by element in the order of the structure's list, and are given only where an element's atoms differ by 0.05 e or more.", "A Bader charge is not an oxidation state: in a salt it's usually smaller, and in an alloy it also counts how the atoms share the space.", "Our own script averages the atoms' charges, and gives any maximum of the density on a bond between two like atoms of a non-metal or metalloid to those atoms.", "Electrons between the atoms, as in an electride, count as an atom's unless the density has a maximum there.", "The values leave out spin–orbit coupling."], "values": {"mean_charges_e": {"Zr": 0.23, "Ta": -1.84}, "charges_of_unlike_sites_e": {"Zr1": 0.33, "Zr2": 0.14}, "mean_basin_volumes_Å3": {"Zr": 21.6, "Ta": 31.5}, "electrons_outside_the_atoms_per_formula_unit": 0.03}, "structure": {"cell": {"a": 9.554, "c": 4.476}, "sites": [["Zr", "8h", 0.3381, 0.3381, 0], ["Zr", "8i", 0.3301, 0, 0], ["Ta", "2a", 0, 0, 0]], "relaxed_in": "r²SCAN", "starting_structure": "a calculated one from the Alexandria database"}, "ground_state": {"method": "r²SCAN", "program": "our DFT code", "energy_above_hull_meV_per_atom": 124, "magnetic_order": "none"}, "notes_on_the_results": {"notes": ["The density has maxima away from the nuclei, whose 0.03 electrons per formula unit belong to no atom."]}, "run_times": {"this_property": ["Our DFT code, r²SCAN single point with Bader charges (9 atoms, 648 k-points): 30 s on 4 vCPUs (AMD EPYC)."]}}